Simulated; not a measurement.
{"formula": "BaLa5Zn6", "space_group": "Cmmm", "property": "magnetic moments under pressure", "method": {"name": "r²SCAN, from cells of slightly less and more volume with the shape and atoms relaxed, at 0 K", "program": "dft", "known_error": "In our tests of r²SCAN on three strongly magnetic metals, the net moment's fall with pressure was within 12% of the measured one in two of them, but three times too small in YFe₂, and in 29 crystals whose d ln m/d ln V was 1 or more, another meta-GGA found no magnetic order in half, and typically differed by a factor of two in the rest."}, "caution": "The crystal's structure or ground state is in some doubt; see the notes after the results.", "values": {"log_moment_slope_with_log_volume": 12.2, "hydrostatic_bulk_modulus_GPa": 43.0}, "structure": {"cell": {"a": 5.364, "b": 16.167, "c": 7.578}, "sites": [["Ba", "2a", 0, 0, 0], ["La", "2d", 0, 0, 0.5], ["La", "4i", 0, 0.336, 0], ["La", "4j", 0, 0.3347, 0.5], ["Zn", "4l", 0, 0.5, 0.2703], ["Zn", "8n", 0, 0.1751, 0.2538]], "relaxed_in": "r²SCAN", "starting_structure": "a guess, made by putting other elements into a known structure and scaling its cell"}, "ground_state": {"method": "r²SCAN", "program": "dft", "energy_above_hull_meV_per_atom": 41, "magnetic_order": "ferromagnetic", "kind_of_order_is_decided_in_this_method": false}, "notes_on_the_results": {"notes": ["With 2% less and more volume (steps of 0.02 in ln V), and the shape and atoms relaxed, in the same magnetic order, the pressure changes by +0.90 and −0.83 GPa, which is a bulk modulus of 43.0 GPa. Each 1% of volume changes a by 0.32%, b by 0.34% and c by 0.34%.", "The integral of the spin density's size, which is 0.06 μB per atom, changes by −21.58% when squeezed and by +27.03% when stretched, so d ln m/d ln V is 12.15. The net moment changes by +0.113 and −0.145 μB per formula unit.", "The remaining notes are on the crystal's structure and ground state.", "The magnetic order is undecided, since the lowest states are too close to rank with confidence. DFT often gives a metal weak moments that the real one lacks, so this one's may not be real."]}, "run_times": {"this_property": ["r²SCAN relaxation in a fixed cell, 6 runs (12 atoms, 270 k-points, spin-polarised): from 1.9 min (2 steps) to 4.7 min (4 steps) on 16 vCPUs (Intel Xeon), summing to 19 min."]}}